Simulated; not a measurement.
{"formula": "La3Ag4P4O2", "space_group": "I4/mmm", "property": "optical response and colour of a metal", "method": {"name": "r²SCAN", "program": "dft", "known_error": "In our tests on 21 metals, its reflectance near 633 nm missed the measured one by 4 percentage points in the median, but by 19 to 28 in copper, TiN and AuAl₂, and in an earlier test by 38 in VN."}, "notes": ["The spectrum is that of independent particles, without local fields or spin–orbit coupling. The free electrons' damping isn't calculated, but taken as 0.1 eV. The transitions between bands are smeared by 0.1 eV, and their lifetimes, which would smooth peaks and dips, are left out.", "A reflectance is a flat surface's at normal incidence, and the colour is that of its mirror reflection in daylight. They and ε are means over polarisations. The film is free-standing and has that mean ε, and the sunlight is AM1.5G. The sphere is far smaller than the wavelength, and a value for a range is a mean over photon energy.", "r²SCAN puts the filled d bands of Ag too high, so any transitions from them begin too low, in a true metal by some tenths of an eV. r²SCAN misplaces the f levels of La, so the transitions from or to them are unreliable.", "The lowest plasmon is taken as the first energy at which ε₁ rises through zero with an ε₂ under 2, or under 5 if that zero is sharp. The strongest peak of energy loss can lie far higher."], "values": {"unscreened_plasma_energy_of_free_electrons_eV": 2.47, "least_unscreened_plasma_energy_over_polarisations_eV": 0.54, "polarisation_of_plasmon_and_onset": "across c", "lowest_plasmon_eV": 1.1, "interband_onset_eV": null, "width_of_clear_window_above_plasmon_eV": 0.57, "reflectance_percent": {"450 nm": 45, "550 nm": 36, "633 nm": 36, "650 nm": 37}, "permittivity_at_633_nm": {"ε1": 11, "ε2": 8.3}, "interband_ε2": {"0.5 eV": 17, "0.75 eV": 15, "1 eV": 9.7, "1.25 eV": 2.5, "1.5 eV": 1.3, "2 eV": 8.2, "3 eV": 12, "5 eV": 7.2}, "colour_CIELAB": {"L*": 67, "a*": 2, "b*": -9, "C*": 9}, "sunlight_absorbed_by_an_opaque_piece_percent": 62, "daylight_through_a_10_nm_film_percent": 40, "width_of_hyperbolic_range_eV": 0.13, "absorption_of_a_small_sphere_in_water_um2_per_um3": {"400 to 700 nm": 9.1, "700 to 1350 nm": 7.5}, "mean_interband_ε2_from_800_to_2500_nm": 9.1}, "structure": {"cell": {"a": 4.169, "c": 28.678}, "sites": [["La", "2a", 0, 0, 0], ["La", "4e", 0, 0, 0.2911], ["Ag", "8g", 0, 0.5, 0.0995], ["P", "4e", 0, 0, 0.1496], ["P", "4e", 0, 0, 0.4619], ["O", "4d", 0, 0.5, 0.25]], "relaxed_in": "r²SCAN", "starting_structure": "a calculated one from the Open Quantum Materials Database"}, "ground_state": {"method": "r²SCAN", "program": "dft", "energy_above_hull_meV_per_atom": 48, "magnetic_order": "none"}, "notes_on_the_results": {"notes": ["The free electrons' plasma energy is 2.47 eV (3.0 across c and 0.5 along c). The plasmon is given for light polarised across c, where the crystal conducts best. With the transitions between bands, the lowest plasmon lies at 1.10 eV, where that polarisation's ε₁ rises through zero and ε₂, with the free electrons' part, is 1.3. By axis, the lowest plasmons are: 1.10 eV across c and none under 8 eV (a zero at 1.15 eV is too damped) along c.", "Up to 8 eV, the mean ε₂ of the transitions between bands has local peaks of 21 at 0.6 eV and 17 at 2.7 eV. For light polarised across c, the ε₂ of the transitions between bands is already over 1 at 0.3 eV, the lowest energy that is looked at, so no onset is given. But it falls under 1 higher up. Counting only energies below 5 eV, it stays there longest from 0.98 eV, and that stretch ends at 1.67 eV. It stays under 1 from the plasmon up to 1.67 eV, which is a clear window of 0.57 eV.", "At 633 nm, depending on the polarisation, it reflects 33% across c and 42% along c, a contrast of 9 points.", "Between 0.5 and 5 eV, a small sphere of it in water absorbs with its most prominent peak at 1.00 eV, where its cross-section for each volume is 41 μm² per μm³ and ε is −3.2 + 1.7i for the polarisation that absorbs most. By 5 eV that cross-section has risen further, to 51. The sphere's plasmon needs ε₁ near −3.5 and a small ε₂.", "From 0.3 eV, the lowest energy that is looked at, to 0.43 eV the crystal is hyperbolic: ε₁ is negative for one polarisation and positive for another, and in both larger in size than ε₂. The loss matters least at 0.30 eV, where ε is −70 + 35i across c and 30 + 11i along c. Its upper end is set by the negative ε₁, and just beyond it ε is −21 + 22i across c."]}, "run_times": {"this_property": ["r²SCAN single point with independent-particle optics (13 atoms, 256 k-points, 128-point k-mesh for the optics, 180 bands, k·p interpolation between the k-points): 3.4 min on 4 vCPUs (AMD EPYC)."]}}